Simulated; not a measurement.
{"formula": "Al2SiO4(OH)2", "space_group": "Pnma", "property": "the elastic constants, and the bulk, shear and Young's moduli", "method": {"name": "small strains, starting from the crystal as relaxed in rVV10", "program": "VASP 6.6.1", "run_in": "rVV10", "as_run": ["VASP strained the relaxed crystal, in rVV10."], "in_general": "The cell is strained slightly along each independent direction, its atoms are relaxed, and the elastic constants are read from the stresses, in the ground state's own method and magnetic order. The moduli are Hill's means for a dense polycrystal at 0 K. They say how a perfect crystal gives at first, and nothing of when it yields or breaks. Our DFT code, VASP or ABINIT gives the forces and stresses, and our own scripts fit the constants to them. Outside our DFT code they also relax the atoms, and they correct VASP's stress for its cutoff.", "caveats": ["The real crystal has each H in one of two places at random. This is an ordered model of it."]}, "notes": ["VASP strained the relaxed crystal, in rVV10."], "structure": {"cell": {"a": 9.067, "b": 8.639, "c": 4.714}, "sites": [["Al", "8d", 0.1303, 0.0803, 0.0957], ["H", "8d", 0.2231, 0.1368, 0.5526], ["Si", "4c", 0.4396, 0.25, 0.8981], ["O", "4c", 0.0303, 0.25, 0.2952], ["O", "4c", 0.2547, 0.25, 0.9298], ["O", "8d", 0.0074, 0.5949, 0.2125], ["O", "8d", 0.248, 0.563, 0.9074]], "relaxed_in": "rVV10", "starting_structure": "a calculated one from the Open Quantum Materials Database"}, "values": {"bulk_modulus_in_GPa": 151, "shear_modulus_in_GPa": 101, "Young's_modulus_in_GPa": 247}, "notes_on_the_results": {"notes": ["Elastic constants in GPa (atoms relaxed under strains of about 1%, x along a and y in the plane of a and b): C₁₁ = 324, C₁₂ = 78.7, C₁₃ = 113, C₂₂ = 263, C₂₃ = 67.9, C₃₃ = 266, C₄₄ = 103, C₅₅ = 113, C₆₆ = 92.4.", "A polycrystal, by Hill's mean: bulk modulus 151 GPa, shear modulus 101 GPa, Young's modulus 247 GPa, Poisson's ratio 0.23."]}, "run_times": {"this_calculation": ["The learned potential PET-OMat, finite-difference Hessian to precondition DFT's relaxation, 7 runs (44 atoms): 16 to 27 s each on 4 vCPUs (AMD EPYC), summing to 2.9 min.", "VASP, rVV10 relaxation in a fixed cell for the elastic constants, 7 runs (44 atoms, 54 k-points): from 4.2 min (2 steps) to 20 min (8 steps) on 32 vCPUs (AMD EPYC), summing to 88 min.", "Together these used 47 vCPU-hours."]}}